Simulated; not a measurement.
{"formula": "Sr2PtAg3Sn4", "space_group": "P-4m2", "property": "electric field gradients and quadrupole couplings", "method": {"name": "r²SCAN", "program": "dft", "known_error": "These runs use's own PAW data, which differ from the ground state's."}, "notes": ["The gradients are for atoms at rest. Vzz is the tensor's principal value of largest size. A coupling is the size of eQVzz/h, for the isotope's tabulated quadrupole moment Q (Stone, IAEA, INDC(NDS)-0833, 2021). A site's number counts its element's sites in the structure's order.", "Spin–orbit coupling is left out, which can move the gradients at and beside Pt and Sn. In our tests it moved some heavy elements' by next to nothing, and Bi's in Bi₂Se₃ by over half.", "We haven't compared a gradient at Pt with measurement, so the known error doesn't cover it."], "caution": "Some of these results are doubtful; see the notes after them.", "structure": {"cell": {"a": 4.7, "c": 11.307}, "sites": [["Sr", "2g", 0, 0.5, 0.2376], ["Pt", "1a", 0, 0, 0], ["Ag", "1b", 0.5, 0.5, 0], ["Ag", "2g", 0, 0.5, 0.641], ["Sn", "1c", 0.5, 0.5, 0.5], ["Sn", "1d", 0, 0, 0.5], ["Sn", "2g", 0, 0.5, 0.8805]], "relaxed_in": "r²SCAN", "starting_structure": "a calculated one from the Alexandria database"}, "values": {"sites": {"Sr": {"Vzz_1e21_V_per_m2": -0.74, "asymmetry": 0.73, "isotope": "87Sr", "quadrupole_coupling_size_MHz": 5.45, "highest_NQR_line_MHz": 0.868}, "Pt": {"Vzz_1e21_V_per_m2": 2.79, "asymmetry": 0.0, "Vzz_axis": "along c"}, "Ag1": {"Vzz_1e21_V_per_m2": 1.04, "asymmetry": 0.0}, "Ag2": {"Vzz_1e21_V_per_m2": -1.29, "asymmetry": 0.52}, "Sn1": {"Vzz_1e21_V_per_m2": -15.2, "asymmetry": 0.0}, "Sn2": {"Vzz_1e21_V_per_m2": -15.1, "asymmetry": 0.0}, "Sn3": {"Vzz_1e21_V_per_m2": -2.09, "asymmetry": 0.66}}}, "ground_state": {"method": "r²SCAN", "program": "dft", "energy_above_hull_meV_per_atom": 56, "magnetic_order": "none"}, "notes_on_the_results": {"notes": ["At Pt, a coarser mesh of k-points changes the gradient by 5%.", "By Löwdin's projections in the DFT code, Pt's d orbitals hold 9.13 electrons, and dxy + dx²−y² − (dxz + dyz)/2 − dz² is −0.02, with z along the axis of Vzz. These counts move charge from anions to cations, so they compare only between sites with like neighbours, and to about 0.03 electron. A positive imbalance makes Vzz more positive, but uneven p orbitals, which aren't counted, often outweigh it.", "The gradient at Pt is what is left of large parts that cancel.", "At Sr, Ag1, Ag2, Sn1, Sn2 and Sn3, a coarser mesh of k-points may change the gradient by up to a quarter, or by 0.04 × 10²¹ V/m² where it is small."]}, "run_times": {"this_property": ["r²SCAN single point with electric field gradients (10 atoms, 1,620 k-points): 73 s on 4 vCPUs (Intel Xeon).", "r²SCAN single point with electric field gradients on a coarser k-mesh as a check (10 atoms, 768 k-points): 61 s on 4 vCPUs (Intel Xeon).", "r²SCAN single point (10 atoms, 384 k-points): 52 s on 4 vCPUs (AMD EPYC).", "Together these used 12 vCPU-minutes."]}}